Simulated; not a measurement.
{"series": "Loss of X from Al(NH2)2X as a radical, in the gas", "what_changes": "the ligand X", "about": "These values are gathered from the members' own records, and the series may have further members that aren't given here. A pair of members is compared in the methods that have both. The methods disagree on it if two put it in opposite orders, each by more than any stated margin, and it's otherwise too close to tell if one is within that margin. Signs are counted likewise. A percentage is null where the mean size is within the margin. Agreement between methods doesn't show that they're right.", "quantities": [{"quantity": "the reaction's enthalpy at 298 K, in kJ/mol", "methods_and_checks": ["Single points, in Gaussian bases, on PBE0-D3(BJ) structures, with shared vibrational and spin–orbit terms. CCSD(T) is in a triple-zeta basis, with MP2's correction to quadruple zeta. A member may never have been made. The check that follows covers only the members that are marked as within it. On 36 measured main-group bond enthalpies (nearly all to H, halogens or alkyls, and none of them to Ga or In), ωB97M-V is off by a mean of 10 kJ/mol (3.1%), and passes the marks that were set beforehand."], "members": [{"member": "AlMe(NH2)2 (X = Me)", "ωB97M-V": 369.4, "PBE0-D3(BJ)": 342.1, "r²SCAN-D4": 328.9, "ωB97M(2)": 358.8, "CCSD(T)": 353.4}, {"member": "AlCl(NH2)2 (X = Cl)", "ωB97M-V": 522.1, "PBE0-D3(BJ)": 497.8, "r²SCAN-D4": 502.3, "ωB97M(2)": 508.3, "CCSD(T)": 505.9}, {"member": "Al(NH2)3 (X = NH2, amido)", "note": "In PBE0-D3(BJ), Al(NH2)3 keeps 1 stray imaginary mode, of up to 87i cm⁻¹, which pushing the atoms that way didn't remove.", "ωB97M-V": 459.1, "PBE0-D3(BJ)": 428.0, "r²SCAN-D4": 422.6, "ωB97M(2)": 449.4, "CCSD(T)": 446.6}, {"member": "Al(NH2)2(NMe2) (X = NMe2, dimethylamido)", "ωB97M-V": 395.5, "PBE0-D3(BJ)": 363.9, "r²SCAN-D4": 354.8, "ωB97M(2)": 388.8, "CCSD(T)": 389.7}], "agreement": {"margin": 4.0, "all methods": {"on_each_member's_sign": {"agree": 4, "disagree": 0}, "on_each_pair's_order": {"agree": 6, "disagree": 0}}, "PBE0-D3(BJ) against ωB97M-V": {"on_each_member's_sign": {"agree": 4, "disagree": 0}, "on_each_pair's_order": {"agree": 6, "disagree": 0}, "mean_difference": -28.6, "mean_absolute_difference_as_percent_of_the_mean_size": 6.5, "mean_absolute_difference_in_changes_between_members_as_percent_of_their_mean_size": 4.9}, "r²SCAN-D4 against ωB97M-V": {"on_each_member's_sign": {"agree": 4, "disagree": 0}, "on_each_pair's_order": {"agree": 6, "disagree": 0}, "mean_difference": -34.4, "mean_absolute_difference_as_percent_of_the_mean_size": 7.9, "mean_absolute_difference_in_changes_between_members_as_percent_of_their_mean_size": 12.8}, "ωB97M(2) against ωB97M-V": {"on_each_member's_sign": {"agree": 4, "disagree": 0}, "on_each_pair's_order": {"agree": 6, "disagree": 0}, "mean_difference": -10.2, "mean_absolute_difference_as_percent_of_the_mean_size": 2.3, "mean_absolute_difference_in_changes_between_members_as_percent_of_their_mean_size": 4.3}, "CCSD(T) against ωB97M-V": {"on_each_member's_sign": {"agree": 4, "disagree": 0}, "on_each_pair's_order": {"agree": 6, "disagree": 0}, "mean_difference": -12.6, "mean_absolute_difference_as_percent_of_the_mean_size": 2.9, "mean_absolute_difference_in_changes_between_members_as_percent_of_their_mean_size": 6.7}}}, {"quantity": "the length of the bond that breaks, in Å", "methods_and_checks": ["Relaxed in PBE0-D3(BJ), in the DFT code. On 33 measured gas-phase bond lengths, PBE0-D3(BJ) is off by a mean of 0.009 Å (0.5%), and passes the marks that were set beforehand."], "members": [{"member": "AlMe(NH2)2 (X = Me)", "PBE0-D3(BJ)": 1.948}, {"member": "AlCl(NH2)2 (X = Cl)", "PBE0-D3(BJ)": 2.097}, {"member": "Al(NH2)3 (X = NH2, amido)", "PBE0-D3(BJ)": 1.771}, {"member": "Al(NH2)2(NMe2) (X = NMe2, dimethylamido)", "PBE0-D3(BJ)": 1.775}]}]}